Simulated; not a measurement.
{"formula": "Y2I2Cl", "space_group": "C2/m", "property": "Bader charges", "method": {"name": "r²SCAN+rVV10, with Bader's analysis of the density", "program": "our DFT code", "known_error": "In our tests on over 100 crystals, our DFT code's and VASP's mean charges of an element differed by 0.01 e in the median, and by about 0.3 e at most, in perchlorates, where our DFT code's match a calculation with all the electrons."}, "notes": ["Sites are numbered by element in the order of the structure's list, and are given only where an element's atoms differ by 0.05 e or more.", "A Bader charge is not an oxidation state: in a salt it's usually smaller, and in an alloy it also counts how the atoms share the space.", "Our own script averages the atoms' charges, and gives any maximum of the density on a bond between two like atoms of a non-metal or metalloid to those atoms.", "The values leave out spin–orbit coupling."], "caution": "The crystal's structure or ground state is in some doubt; see the notes after the results.", "values": {"mean_charges_e": {"Y": 1.14, "I": -0.73, "Cl": -0.82}, "charges_of_unlike_sites_e": {"Y1": 0.79, "Y2": 1.49}, "mean_basin_volumes_Å3": {"Y": 23.6, "I": 44.3, "Cl": 28.8}}, "structure": {"cell": {"a": 17.116, "b": 4, "c": 12.001, "beta": 123.98}, "sites": [["Y", "4i", 0.081, 0, 0.4664], ["Y", "4i", 0.3659, 0, 0.2262], ["I", "4i", 0.1448, 0, 0.9866], ["I", "4i", 0.2548, 0, 0.3591], ["Cl", "4i", 0.4568, 0, 0.7141]], "relaxed_in": "r²SCAN+rVV10", "starting_structure": "a calculated one from the Open Quantum Materials Database"}, "ground_state": {"method": "r²SCAN+rVV10", "program": "our DFT code", "energy_above_hull_meV_per_atom": 41, "magnetic_order": "none"}, "notes_on_the_results": {"notes": ["The basins leave out 3% of the cell, where the density is under 0.001 electrons per bohr³.", "The remaining notes are on the crystal's structure and ground state.", "At its size, the gap in r²SCAN+rVV10 is typically 20 to 40% too narrow, by our tests, and can be under half the real one."]}, "run_times": {"this_property": ["Our DFT code, r²SCAN+rVV10 single point with Bader charges (10 atoms, 120 k-points): 21 s on 16 vCPUs (Intel Xeon)."]}}